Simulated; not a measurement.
{"formula": "MnNi5Ga2", "space_group": "I4/mmm", "property": "relaxed structure and formation energy", "method": {"name": "r²SCAN", "program": "dft", "known_error": "On magnetic metals in our tests, it missed measured formation enthalpies by 0.08 eV per atom and volumes by 2% on average. Its competing phases and elements may have used any of our builds. Put on one zero, their energies agreed within 0.13 meV per atom in nine of ten, but about one magnetic run in fifty ended in another state."}, "notes": ["A learned potential took the relaxation's first steps, and DFT finished it. No distortion of lower symmetry was looked for, except any that an order of spins or orbitals brings, so the crystal may be unstable against one.", "The hull is built from a list of measured and predicted phases of these elements, in the same method. Most of those were relaxed by a learned potential and then loosely by DFT, which in a few left the potential's cell as it was.", "In our tests the cohesive energies of 22 transition metals missed by 0.4 eV per atom on average, and a compound carries its elements' errors in proportion.", "The states at the Fermi level are averaged over about 0.1 eV.", "A label such as Ni1 counts that element's sites, in the structure's order.", "The formation energy is relative to antiferromagnetic δ-Mn (lower in r²SCAN than its usual form), ferromagnetic fcc Ni and α-Ga.", "Our list of phases has no other structure of this formula, so none was compared.", "r²SCAN can give a metal moments that are too large, or that the real one lacks, and can choose the wrong order."], "values": {"formation_energy_eV_per_atom": -0.263, "energy_above_hull_meV_per_atom": 72, "cohesive_energy_eV_per_atom": 4.28, "band_gap_eV": 0.0, "states_at_fermi_level_per_eV_per_atom": 0.63, "unenhanced_sommerfeld_coefficient_mJ_per_K2_per_mol_of_atoms": 1.49, "density_g_per_cm3": 8.74, "volume_Å3_per_atom": 11.58, "magnetic_order": "antiferromagnetic", "kind_of_order_is_decided_in_this_method": true, "net_moment_μB_per_formula_unit": 0.0, "dimensions_of_bonding": 3, "is_polar": false, "nearest_neighbours_Å": {"Ni–Ga": 2.47, "Mn–Ni": 2.52, "Ni–Ni": 2.52}, "neighbours": {"Mn": "12 Ni (8 at 2.52 and 4 at 2.65 Å) [cuboctahedron]", "Ni1": "8 Ni at 2.52 Å and 4 Mn at 2.65 Å [cuboctahedron]", "Ni2": "4 Ga (2 at 2.47 and 2 at 2.48 Å), 2 Mn at 2.52 Å and 6 Ni (2 at 2.52 and 4 at 2.65 Å) [cuboctahedron]", "Ga": "8 Ni (4 at 2.47 and 4 at 2.48 Å) and 4 Ga at 2.65 Å [cuboctahedron]"}, "shortest_distances_of_other_pairs_Å": {"Mn–Ga": 3.3, "Mn–Mn": 3.75}, "lowest_mixture_of_other_formulas": [{"formula": "Ni3Ga", "space_group": "Pm-3m", "share_of_atoms": 0.5, "formation_energy_eV_per_atom": -0.278, "structure_is_from": "the Materials Project"}, {"formula": "Ni2MnGa", "space_group": "I4/mmm", "share_of_atoms": 0.5, "formation_energy_eV_per_atom": -0.391, "structure_is_from": "the Materials Project"}], "energy_above_that_mixture_meV_per_atom": 72}, "structure": {"cell": {"a": 3.754, "c": 13.152}, "sites": [["Mn", "2a", 0, 0, 0], ["Ni", "2b", 0, 0, 0.5], ["Ni", "8g", 0, 0.5, 0.1277], ["Ga", "4e", 0, 0, 0.2507]], "relaxed_in": "r²SCAN", "before_relaxation": {"source": "a calculated one from the Alexandria database", "space_group": "I4/mmm", "cell": {"a": 3.774, "c": 13.353}, "sites": [["Mn", "2a", 0, 0, 0], ["Ni", "2b", 0, 0, 0.5], ["Ni", "8g", 0, 0.5, 0.1267], ["Ga", "4e", 0, 0, 0.2514]]}}, "run_times": {"relaxation_and_ground_state": ["The learned potential PET-OMat, first guess at the structure, which DFT may not use (8 atoms): 7 s on 4 vCPUs (Intel Xeon).", "r²SCAN single point, 7 runs (spin-polarised): from 11 s (8 atoms, 100 k-points) to 41 s (8 atoms, 1,125 k-points) on 4 vCPUs (Intel Xeon), summing to 2.9 min.", "r²SCAN single point, 3 runs (16 atoms, spin-polarised): from 9 s (200 k-points, light settings) to 23 s (288 k-points, light settings) on 16 vCPUs (Intel Xeon), summing to 50 s.", "r²SCAN relaxation, 2 runs (spin-polarised, 5 steps): 10 s (8 atoms, 400 k-points) and 32 s (16 atoms, 484 k-points) on 16 vCPUs (Intel Xeon).", "r²SCAN single point with band energies (16 atoms, 484 k-points, bands at 141 k-points, spin-polarised): 28 s on 16 vCPUs (Intel Xeon).", "Together these used 44 vCPU-minutes."]}}